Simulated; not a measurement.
{"formula": "LaNiGeSi", "space_group": "Cmcm", "property": "optical response and colour of a metal", "method": {"name": "r²SCAN", "program": "dft", "known_error": "In our tests on 21 metals, its reflectance near 633 nm missed the measured one by 4 percentage points in the median, but by 19 to 28 in copper, TiN and AuAl₂, and in an earlier test by 38 in VN."}, "notes": ["The spectrum is that of independent particles, without local fields or spin–orbit coupling. The free electrons' damping isn't calculated, but taken as 0.1 eV. The transitions between bands are smeared by 0.1 eV, and their lifetimes, which would smooth peaks and dips, are left out.", "A reflectance is a flat surface's at normal incidence, and the colour is that of its mirror reflection in daylight. They and ε are means over polarisations. The film is free-standing and has that mean ε, and the sunlight is AM1.5G. The sphere is far smaller than the wavelength, and a value for a range is a mean over photon energy.", "r²SCAN misplaces the f levels of La, so the transitions from or to them are unreliable.", "The lowest plasmon is taken as the first energy at which ε₁ rises through zero with an ε₂ under 2, or under 5 if that zero is sharp. The strongest peak of energy loss can lie far higher. Over 8 eV ε₁ often grazes zero, so the plasmon can be many eV wide, and another zero could have counted. Its energy hasn't been tested against measurement."], "structure": {"cell": {"a": 4.23, "b": 16.888, "c": 4.16}, "sites": [["La", "4c", 0, 0.1098, 0.25], ["Ni", "4c", 0, 0.3137, 0.25], ["Ge", "4c", 0, 0.4561, 0.25], ["Si", "4c", 0, 0.7498, 0.25]], "relaxed_in": "r²SCAN", "starting_structure": "a guess, made by putting other elements into another crystal's structure, and relaxing or resizing it with learned potentials"}, "values": {"unscreened_plasma_energy_of_free_electrons_eV": 4.32, "least_unscreened_plasma_energy_over_polarisations_eV": 3.54, "polarisation_of_plasmon_and_onset": "along c", "lowest_plasmon_eV": 15.3, "interband_onset_eV": null, "reflectance_percent": {"450 nm": 45, "550 nm": 47, "633 nm": 49, "650 nm": 50}, "permittivity_at_633_nm": {"ε1": 2.5, "ε2": 18}, "interband_ε2": {"0.5 eV": 30, "0.75 eV": 21, "1 eV": 19, "1.25 eV": 19, "1.5 eV": 19, "2 eV": 17, "3 eV": 13, "5 eV": 10}, "colour_CIELAB": {"L*": 74, "a*": 1, "b*": 3, "C*": 3}, "sunlight_absorbed_by_an_opaque_piece_percent": 47, "daylight_through_a_10_nm_film_percent": 28, "width_of_hyperbolic_range_eV": 0.0, "absorption_of_a_small_sphere_in_water_um2_per_um3": {"400 to 700 nm": 15, "700 to 1350 nm": 6.6}, "mean_interband_ε2_from_800_to_2500_nm": 21}, "ground_state": {"method": "r²SCAN", "program": "dft", "energy_above_hull_meV_per_atom": 0, "magnetic_order": "none"}, "notes_on_the_results": {"notes": ["The free electrons' plasma energy is 4.32 eV (4.6 along a, 3.5 along b and 4.8 along c). The plasmon is given for light polarised along c, where the crystal conducts best. That polarisation's ε₁ first rises through zero at 1.01 eV, but with an ε₂ of 21 that is too damped to count as a plasmon. The lowest zero that is sharp, or has little loss, is the plasmon at 15.30 eV.", "For light polarised along c, the ε₂ of the transitions between bands is already over 1 at 0.3 eV, the lowest energy that is looked at, so no onset is given. A clear window, in which it stays under 1 just above the plasmon, is looked for only where the plasmon lies under 5 eV.", "At 633 nm, depending on the polarisation, it reflects 48% along a, 50% along b and 50% along c, a contrast of 2 points.", "The absorption of a small sphere of it in water has no strong, clear peak between 0.5 and 5 eV, but rises to 47 μm² per μm³ by 5 eV. The sphere's plasmon needs ε₁ near −3.5 and a small ε₂.", "From 4.13 eV to 5.29 eV, ε₁ is negative for one polarisation and positive for another, and that is the widest of several such stretches. But to count as hyperbolic it has to be larger in size than ε₂ in both, and no such range is 0.05 eV wide. Within that stretch it comes nearest at 4.83 eV, where ε is 1.1 + 11i along a, 0.21 + 9.5i along b and −1.1 + 12i along c."]}, "run_times": {"this_property": ["r²SCAN single point with independent-particle optics (8 atoms, 432 k-points, 78 empty bands): 26 min on 4 vCPUs (AMD EPYC)."]}}